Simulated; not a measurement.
{"formula": "Sc2Ir2Ga3", "space_group": "C2/m", "property": "plasma frequency and Fermi velocity", "method": {"name": "r²SCAN", "program": "The DFT code and BoltzTraP2 26.3.1", "known_error": "In our tests on 28 metals, its plasma frequencies missed the measured ones by 13% in the median and were mostly too high, most of all in the magnets Fe and FeSn, at 1.7 and 2.6 times the measured."}, "notes": ["BoltzTraP2 interpolated the bands from 1326 irreducible k-points. The sums over the Fermi surface are at 300 K, without spin–orbit coupling. The plasma frequency is Drude's, unscreened. All electrons are taken to have one mean free path λ, which isn't calculated. Correlations that make electrons heavier are left out."], "structure": {"cell": {"a": 9.414, "b": 4.106, "c": 6.583, "beta": 111.03}, "sites": [["Sc", "4i", 0.3452, 0, 0.2189], ["Ir", "4i", 0.3611, 0, 0.7999], ["Ga", "2a", 0, 0, 0], ["Ga", "4i", 0.1269, 0, 0.4512]], "relaxed_in": "r²SCAN", "starting_structure": "a calculated one from the Alexandria database"}, "values": {"plasma_frequency_eV": 3.99, "rms_fermi_velocity_1e5_m_per_s": 4.73, "resistivity_times_mean_free_path_1e-16_ohm_m2": 16.3, "lowest_plasma_frequency_eV": 3.57, "highest_plasma_frequency_eV": 4.57, "resistivity_times_mean_free_path_along_best_axis_1e-16_ohm_m2": 14.1, "resistivity_times_mean_free_path_along_worst_axis_1e-16_ohm_m2": 18.6}, "ground_state": {"method": "r²SCAN", "program": "dft", "energy_above_hull_meV_per_atom": 35, "magnetic_order": "none"}, "notes_on_the_results": {"notes": ["The plasma frequency is 4.57 eV along b, 3.77 at 18° from [10−1] and 3.57 at 4° from [101], with a root mean square of 3.99. On their own k-mesh, these sums have 0.46 states per eV and atom at the Fermi level.", "The resistivity times λ is 14.1 × 10⁻¹⁶ Ω m² along b, 17.0 at 12° from the normal to the ab plane and 18.6 at 12° from a, with a harmonic mean of 16.3."]}, "run_times": {"this_property": ["r²SCAN single point with band energies, 5 runs (7 atoms, 400 k-points): from 11 s (bands at 184 k-points) to 21 s (bands at 1,326 k-points) on 16 vCPUs, summing to 69 s.", "BoltzTraP2, band interpolation and Boltzmann transport, 3 runs (7 atoms, 4 bands): from 6 s (184 irreducible k-points) to 13 s (1,326 irreducible k-points) on 4 vCPUs (AMD EPYC), summing to 27 s.", "Together these used 20 vCPU-minutes."]}}